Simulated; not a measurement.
{"material": "amorphous SiO₂/largely crystalline HfO₂ with an oxide layer of 75% Ta and 25% Y", "family": "dipole layers between amorphous silica and largely crystalline hafnia", "design": {"dopant": "Ta", "codopant": "Y", "share": 25}, "added_cations_1e14_per_cm2": {"Ta": 5.44, "Y": 1.81}, "method": "Learned potentials made this structure. NEP89 quenched the two films, and PET-MAD relaxed them, and then, with every mass set to 25 u, melted the middle of the stack at 5000 K, held it at 3200 K for 4.5 ps, cooled it to 1400 K in 9 ps and then to 100 K, and relaxed it. r²SCAN at 500 eV (PAW, Γ point, dipole correction) then relaxed it for up to 12 steps, towards 0.12 eV/Å. Atoms tagged 0 stayed where the potentials put them, and those tagged 2 moved as one body. The undoped stacks' and crystalline oxides' values were calculated beforehand in the DFT code, with the same PAW files. A threshold shift is the vacuum step of a blank, which is the same stack with a layer of HfO₂, less this stack's.", "check_against_measurements": "This method missed its check: for six elements, differences between mean shifts were 0.32 V off, where 0.25 was allowed and predicting no change gives 0.44. That supports a large change's direction, and not its size. The other quantities are unchecked. Measured with Y alone, in other stacks: −0.14 V for 0.1 nm of its oxide, and −0.22 V for 0.7 nm (Zheng et al., IEEE Transactions on Electron Devices, 2022).", "limits": "There is no silicon channel, gate metal or fixed charge, and the layer was put at the interface by hand. The potentials have no explicit long-range electrostatics. PET-MAD's energies favour large dipoles more than r²SCAN's do, so it probably exaggerates differences between layers. The slab's free faces can set its gap. The melt's height is fixed by an assumed volume for each oxide, which the added thickness mostly repeats.", "note": "This is one small glass. Its step scatters from glass to glass by 0.6 to 1.2 V, depending on the layer, so only the mean of many is a prediction. A state's shares are as the DFT code divides it among the atoms, and another division would give other shares.", "zero_of_the_shifts": "The blank only adds HfO₂ to HfO₂, which should shift nothing, yet its vacuum step lies 0.26 ± 0.05 V from that of the stack with no layer, for an unknown cause. So the zero of these shifts is unsure by about that much, and those from the blank were mostly more negative than the measured ones. This layer's mean shift is negative from the blank and positive from the stack with no layer, so the calculation doesn't show which way it moves a threshold.", "threshold_shift_of_all_cells_V": {"mean": -0.207, "standard_error": 0.069, "cells": 126, "mean_from_the_stack_with_no_layer": 0.056}, "r2SCAN": {"vacuum_step_hafnia_less_silica_eV": -0.814, "slab_gap_eV": 3.794, "highest_filled_state_shares": {"O": 0.95, "Si": 0.0, "Hf": 0.05, "Ta": 0.0, "Y": 0.0}, "lowest_empty_state_shares": {"O": 0.37, "Si": 0.0, "Hf": 0.08, "Ta": 0.55, "Y": 0.01}, "threshold_shift_V": -0.805, "largest_force_left_eV_per_angstrom": 0.079, "dopants": {"Ta": {"effective_coordination_number": 4.6, "oxygen_bond_angstrom": 1.908, "share_of_its_oxygens_on_Si": 0.23, "share_of_its_oxygens_on_Hf": 0.62}, "Y": {"effective_coordination_number": 5.93, "oxygen_bond_angstrom": 2.297, "share_of_its_oxygens_on_Si": 0.36, "share_of_its_oxygens_on_Hf": 0.45}}, "Si_O_Si_bridges": 42, "oxygens_on_one_Si": 12, "O_O_bonds": 0}, "structure_from_the_learned_potentials": {"cell_angstrom": [10.5, 10.5, 30.0], "elements": "O O O O O O Si Si O Si Si O Si Si O O O Si O O O O O Si O Si O O O O O O Si O O Si Si Si O Si O O O O Si O O O Si O O Si Si Si O Si O O O Si O Si O O O Si O O O Si O O O Hf O Hf O O Hf O O O O O Hf Hf O O O O O O Hf O Hf O O O O Hf O O O O O O Hf Hf Hf Hf O O Hf O O O Hf Hf O O O Hf O O O Hf Hf Hf O Hf O O O Hf Hf O O Hf O O O O O Hf O O Ta O O O Y O Ta O O O O O O Ta Ta O Ta O Y O O O Ta O", "tags": "01001011010111000000111110000110010111011001010100001110001000111111111121122112221212221211211211112221111212112222212221212222212112111211211111111111111111111111111111", "positions_angstrom": [[6.141, 8.973, 7.529], [1.925, 4.347, 13.414], [9.391, 1.949, 9.288], [10.166, 5.298, 6.483], [0.849, 7.795, 10.135], [6.963, 2.756, 8.641], [8.339, 3.182, 9.369], [8.702, 9.585, 17.913], [1.742, 6.793, 5.71], [4.44, 8.735, 10.719], [8.683, 5.002, 7.089], [8.951, 0.371, 11.364], [8.791, 3.366, 12.302], [2.436, 8.4, 13.116], [5.403, 3.307, 6.683], [3.148, 7.397, 7.887], [1.824, 9.548, 8.212], [3.17, 6.574, 6.483], [3.683, 3.306, 8.661], [4.172, 9.455, 9.278], [5.618, 9.407, 11.611], [8.463, 2.098, 13.288], [9.151, 7.109, 11.562], [3.669, 3.411, 10.291], [4.869, 7.246, 10.359], [0.199, 6.823, 6.233], [8.494, 9.266, 6.805], [4.538, 7.1, 5.754], [6.724, 8.22, 5.233], [4.448, 2.191, 11.041], [2.157, 3.448, 10.851], [7.877, 6.436, 6.867], [0.592, 8.653, 8.799], [10.388, 3.286, 12.115], [10.077, 9.801, 9.282], [9.043, 0.416, 9.754], [0.276, 7.111, 11.474], [5.909, 9.884, 13.126], [7.638, 0.006, 9.043], [7.816, 6.238, 11.915], [5.024, 9.32, 14.363], [3.407, 5.007, 6.734], [8.854, 4.558, 8.662], [0.822, 5.611, 11.421], [5.357, 8.448, 6.172], [8.332, 4.869, 12.753], [4.016, 9.436, 6.514], [5.29, 0.903, 13.236], [8.147, 7.855, 6.023], [7.968, 3.675, 6.403], [6.979, 1.038, 6.696], [7.304, 10.127, 7.516], [4.828, 2.357, 12.616], [5.453, 5.792, 10.11], [8.836, 7.883, 15.27], [4.506, 4.257, 7.65], [0.11, 7.644, 7.635], [5.345, 5.358, 8.563], [6.753, 6.864, 12.918], [3.329, 9.028, 7.962], [9.567, 7.525, 5.255], [6.842, 2.643, 7.031], [7.986, 3.218, 10.925], [7.244, 9.135, 17.29], [3.128, 8.715, 11.681], [8.716, 0.496, 12.954], [4.428, 4.755, 10.826], [3.32, 7.339, 14.0], [7.012, 5.782, 10.562], [1.236, 4.162, 11.967], [0.902, 7.873, 12.794], [2.26, 9.771, 13.97], [10.265, 3.706, 24.765], [3.218, 9.159, 18.788], [10.378, 7.995, 20.951], [10.263, 10.397, 23.239], [5.014, 9.279, 22.952], [6.661, 5.388, 21.187], [4.979, 6.677, 20.581], [5.013, 6.557, 22.753], [5.014, 4.027, 22.943], [6.762, 3.708, 24.762], [1.197, 3.088, 19.671], [8.513, 9.282, 22.947], [5.044, 1.319, 20.639], [6.763, 5.146, 23.233], [10.266, 6.513, 24.705], [10.261, 1.264, 24.716], [4.6, 1.161, 16.352], [1.513, 9.277, 22.948], [10.264, 5.425, 20.902], [3.281, 7.946, 20.587], [1.513, 7.805, 24.336], [3.314, 0.197, 21.199], [3.562, 0.588, 14.725], [8.514, 4.032, 22.95], [5.724, 2.365, 18.797], [8.277, 0.271, 18.922], [3.494, 3.353, 17.81], [6.493, 9.222, 19.294], [5.021, 1.306, 22.755], [8.514, 6.559, 22.75], [3.26, 8.953, 24.767], [6.764, 0.036, 21.034], [3.129, 5.402, 21.069], [5.139, 7.805, 18.828], [6.822, 4.065, 19.712], [1.514, 2.558, 24.341], [8.702, 6.985, 20.67], [5.013, 7.806, 24.339], [4.881, 4.969, 19.382], [8.134, 5.009, 15.362], [10.266, 5.144, 23.233], [3.264, 6.51, 24.708], [1.518, 6.554, 22.75], [10.262, 8.954, 24.764], [3.263, 10.391, 23.238], [1.368, 6.507, 17.075], [6.763, 6.514, 24.708], [6.764, 8.955, 24.765], [8.515, 1.312, 22.755], [1.643, 1.252, 20.542], [1.515, 4.025, 22.946], [8.236, 5.601, 19.184], [3.265, 3.704, 24.764], [3.264, 5.143, 23.234], [8.513, 7.809, 24.335], [5.015, 2.56, 24.337], [3.266, 1.262, 24.708], [8.411, 1.364, 20.663], [1.51, 1.305, 22.758], [1.624, 7.864, 18.608], [1.556, 4.686, 16.103], [6.764, 10.397, 23.24], [10.146, 4.435, 19.002], [10.262, 0.607, 21.036], [9.706, 3.167, 17.346], [8.514, 2.559, 24.342], [3.459, 2.291, 13.525], [3.463, 2.644, 20.606], [6.768, 1.264, 24.716], [1.624, 5.406, 18.956], [2.139, 1.879, 15.519], [1.486, 6.941, 20.572], [5.791, 3.54, 12.977], [6.814, 4.275, 17.528], [3.031, 4.104, 19.483], [1.084, 7.921, 15.664], [7.476, 10.05, 13.383], [8.773, 8.214, 18.837], [7.895, 6.79, 17.04], [9.854, 9.919, 16.832], [10.188, 9.03, 15.182], [6.927, 2.234, 15.939], [3.382, 6.512, 16.689], [6.669, 2.575, 21.074], [4.484, 3.965, 15.49], [6.798, 7.86, 20.753], [8.745, 3.119, 19.773], [8.16, 3.517, 16.438], [4.267, 7.749, 15.667], [5.925, 6.869, 15.784], [5.194, 2.738, 17.005], [4.905, 10.394, 19.169], [6.234, 5.228, 14.204], [9.937, 10.382, 13.822], [3.648, 9.196, 16.722], [9.988, 5.906, 17.476], [2.596, 3.617, 15.054], [1.974, 0.164, 18.959]]}, "structure_after_r2SCAN": {"cell_angstrom": [10.5, 10.5, 30.0], "elements": "O O O O O O Si Si O Si Si O Si Si O O O Si O O O O O Si O Si O O O O O O Si O O Si Si Si O Si O O O O Si O O O Si O O Si Si Si O Si O O O Si O Si O O O Si O O O Si O O O Hf O Hf O O Hf O O O O O Hf Hf O O O O O O Hf O Hf O O O O Hf O O O O O O Hf Hf Hf Hf O O Hf O O O Hf Hf O O O Hf O O O Hf Hf Hf O Hf O O O Hf Hf O O Hf O O O O O Hf O O Ta O O O Y O Ta O O O O O O Ta Ta O Ta O Y O O O Ta O", "tags": "01001011010111000000111110000110010111011001010100001110001000111111111121122112221212221211211211112221111212112222212221212222212112111211211111111111111111111111111111", "positions_angstrom": [[6.141, 8.973, 7.529], [1.804, 4.386, 13.41], [9.391, 1.949, 9.288], [10.166, 5.298, 6.483], [0.85, 7.781, 10.116], [6.963, 2.756, 8.641], [8.337, 3.182, 9.37], [8.467, 9.795, 17.904], [1.742, 6.793, 5.71], [4.435, 8.753, 10.728], [8.683, 5.002, 7.089], [8.907, 0.398, 11.357], [8.753, 3.418, 12.279], [2.378, 8.462, 13.076], [5.403, 3.307, 6.683], [3.148, 7.397, 7.887], [1.824, 9.548, 8.212], [3.17, 6.574, 6.483], [3.683, 3.306, 8.661], [4.172, 9.455, 9.278], [5.539, 9.499, 11.651], [8.391, 2.172, 13.277], [9.107, 7.186, 11.519], [3.639, 3.454, 10.299], [4.942, 7.293, 10.353], [0.199, 6.823, 6.233], [8.494, 9.266, 6.805], [4.538, 7.1, 5.754], [6.724, 8.22, 5.233], [4.382, 2.259, 11.117], [2.117, 3.51, 10.832], [7.877, 6.436, 6.867], [0.592, 8.653, 8.799], [10.344, 3.256, 12.064], [10.077, 9.801, 9.282], [9.041, 0.417, 9.753], [0.231, 7.138, 11.454], [5.824, 9.979, 13.169], [7.638, 0.006, 9.043], [7.805, 6.276, 11.898], [4.982, 9.385, 14.413], [3.407, 5.007, 6.734], [8.854, 4.558, 8.662], [0.711, 5.617, 11.405], [5.357, 8.448, 6.172], [8.372, 4.932, 12.718], [4.016, 9.436, 6.514], [5.185, 0.98, 13.306], [8.147, 7.855, 6.023], [7.968, 3.675, 6.403], [6.979, 1.038, 6.696], [7.304, 10.127, 7.516], [4.748, 2.444, 12.7], [5.455, 5.813, 10.105], [8.647, 8.073, 15.301], [4.506, 4.257, 7.65], [0.11, 7.644, 7.635], [5.345, 5.358, 8.563], [6.724, 6.92, 12.869], [3.329, 9.028, 7.962], [9.567, 7.525, 5.255], [6.842, 2.643, 7.031], [7.942, 3.238, 10.912], [7.005, 9.356, 17.277], [3.1, 8.652, 11.638], [8.646, 0.582, 12.933], [4.386, 4.815, 10.814], [3.231, 7.411, 14.027], [7.011, 5.771, 10.555], [1.161, 4.182, 11.944], [0.866, 7.907, 12.752], [2.271, 9.877, 13.848], [10.001, 4.024, 24.728], [2.929, 9.415, 18.699], [10.121, 8.264, 20.914], [9.999, 10.715, 23.202], [4.749, 9.596, 22.915], [6.417, 5.699, 21.14], [4.722, 6.97, 20.523], [4.749, 6.874, 22.716], [4.75, 4.345, 22.906], [6.497, 4.025, 24.725], [0.972, 3.353, 19.621], [8.249, 9.6, 22.91], [4.775, 1.602, 20.614], [6.499, 5.463, 23.196], [10.002, 6.831, 24.668], [9.997, 1.581, 24.679], [4.501, 1.393, 16.391], [1.248, 9.595, 22.911], [10.018, 5.708, 20.856], [3.015, 8.243, 20.517], [1.248, 8.122, 24.299], [3.046, 0.507, 21.17], [3.44, 0.667, 14.836], [8.25, 4.35, 22.914], [5.488, 2.633, 18.812], [8.018, 0.477, 18.912], [3.292, 3.6, 17.752], [6.198, 9.528, 19.236], [4.757, 1.624, 22.718], [8.249, 6.877, 22.713], [2.996, 9.271, 24.73], [6.482, 0.329, 20.989], [2.886, 5.692, 21.013], [4.862, 8.089, 18.754], [6.589, 4.331, 19.704], [1.249, 2.876, 24.304], [8.44, 7.256, 20.624], [4.748, 8.124, 24.302], [4.653, 5.261, 19.326], [7.92, 5.228, 15.316], [10.001, 5.461, 23.196], [3.0, 6.828, 24.672], [1.254, 6.872, 22.714], [9.997, 9.272, 24.726], [2.999, 10.709, 23.201], [1.146, 6.691, 17.023], [6.498, 6.831, 24.67], [6.5, 9.273, 24.728], [8.25, 1.629, 22.718], [1.381, 1.528, 20.499], [1.251, 4.342, 22.91], [7.996, 5.856, 19.145], [3.0, 4.022, 24.727], [3.0, 5.461, 23.197], [8.248, 8.127, 24.298], [4.751, 2.877, 24.3], [3.002, 1.58, 24.671], [8.148, 1.626, 20.635], [1.245, 1.622, 22.721], [1.357, 8.106, 18.537], [1.396, 4.883, 16.04], [6.499, 10.715, 23.203], [9.918, 4.66, 18.983], [10.002, 0.891, 21.005], [9.496, 3.35, 17.367], [8.25, 2.877, 24.305], [3.401, 2.416, 13.63], [3.211, 2.939, 20.57], [6.504, 1.582, 24.679], [1.39, 5.655, 18.909], [1.978, 1.968, 15.546], [1.227, 7.217, 20.527], [5.732, 3.628, 13.022], [6.658, 4.46, 17.494], [2.811, 4.376, 19.425], [0.914, 8.139, 15.632], [7.4, 10.162, 13.387], [8.613, 8.409, 18.766], [7.682, 6.972, 17.044], [9.627, 10.162, 16.839], [9.989, 9.228, 15.228], [6.754, 2.454, 15.911], [3.177, 6.765, 16.768], [6.418, 2.868, 21.07], [4.31, 4.188, 15.484], [6.541, 8.158, 20.668], [8.508, 3.379, 19.776], [8.007, 3.721, 16.374], [4.1, 7.922, 15.689], [5.73, 6.999, 15.81], [5.042, 3.002, 16.999], [4.599, 10.669, 19.138], [6.025, 5.4, 14.179], [9.883, 10.504, 13.8], [3.419, 9.494, 16.589], [9.774, 6.066, 17.415], [2.441, 3.714, 15.087], [1.713, 0.429, 18.919]]}, "run_times": ["melt and quench of 2 cells with the learned potential PET-MAD, 64 runs (170 atoms): 2,291 to 6,774 s each on 4 vCPUs (AMD EPYC, Intel Xeon).", "r²SCAN relaxation, 128 runs (170 atoms): 118 to 1,296 s each on 16 vCPUs (AMD EPYC, Intel Xeon).", "HSE06 single point, 4 runs (170 atoms): 442 to 1,157 s each on 16 vCPUs (AMD EPYC)."]}